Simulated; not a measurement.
{"material": "amorphous Ti₀.₉Si₀.₁O₂ on monolayer WSe₂", "family": "amorphous insulators on monolayer channels", "design": {"channel": "WSe2", "host": "Ti", "guest": "Si", "share": 0.1, "nitrogen": 0}, "what": "one cell of amorphous Ti₀.₉Si₀.₁O₂", "formula": "Ti32O72Si4", "method": "Quenched from the melt with the learned potential PET-MAD, which also gave the vibrations, and relaxed with its cell in r²SCAN (our DFT code). The gap with vibrations is from one snapshot, so its difference from the gap at rest is noisy. A gap is at Γ. It passes over one filled level for every 20 anions, and up to as many empty ones that are spread over fewer than ten atoms. The number of empty levels that are passed over is 1 in r²SCAN, 0 in HSE06, and in dielectric-dependent PBE0 0 at rest and 1 in the snapshot. So those four gaps may not all end on the same level. With no empty level passed over in each, and the same filled ones, the gaps would be 3.43, 4.66, 5.42 and 5.05 eV. Our DFT code is version 0.2.0, and VASP is version 6.6.1, in our patched build r10. PET-MAD gives forces in two ways, as the gradient of its energy and by a quicker direct prediction, which needn't agree with it. This cell was quenched with the gradient, and the glasses in the method's own check against measurements with the direct forces. The optical permittivity is from r²SCAN in VASP.", "check_against_measurements": {"summary": "This method failed its check, against 20 barriers for holes by photoemission on MoS₂ and WS₂ of one or more layers. A change of insulator was 1.31 eV off (root mean square), where 0.5 was allowed and predicting no change gives 1.28. The values were 1.0 eV off, and the worst, one each of TiO₂ and ZnO, 2.5 eV. Three changes of channel on silica were 0.95 eV off, against 0.57. Six conduction edges by internal photoemission were from 0.4 eV too low to 1.4 eV too high. These figures are from before hydrogen was tethered to the anions in the melt. The channel's gap, which the barrier for electrons subtracts, is unchecked, as are the density, the permittivity and the bonds.", "properties": {}}, "caveats": ["By our own rule, a cell is partly crystallised if its cations' strongest Bragg peak is over half a perfect crystal's. Glassy ones have 0.15 to 0.4 of it, and some lie between.", "The hybrid's gaps of these glasses can miss those of real films by about 2 eV either way. Silica's is 9.9 eV against a measured 8.9 (Afanas'ev and Stesmans, 2000)."], "quench_ps": 14.4, "partly_crystallised": false, "density_g_cm3": 3.025, "optical_permittivity_zz": 4.005, "gap_ev": {"r2scan": 3.476, "hse06": 4.656, "dielectric_dependent_pbe0": 5.422, "dielectric_dependent_pbe0_with_vibrations": 5.14}, "cations": {"Si": {"anions_around": 4.0, "median_bond_angstrom": 1.622}, "Ti": {"anions_around": 5.062, "median_bond_angstrom": 1.891}}, "largest_force_left_ev_angstrom": 0.061, "structure_from_learned_potential": {"lattice_angstrom": [[11.546, 0.0, 0.0], [0.0, 11.546, 0.0], [0.0, 0.0, 11.546]], "sites_fractional": [["O", 0.2163, 0.7357, 0.4781], ["O", 0.0623, 0.1601, 0.0466], ["O", 0.265, 0.7899, 0.891], ["O", 0.0271, 0.3484, 0.8975], ["O", 0.8824, 0.9701, 0.1598], ["O", 0.3166, 0.2194, 0.9335], ["Ti", 0.699, 0.7097, 0.1585], ["Ti", 0.9084, 0.7303, 0.9408], ["Ti", 0.4393, 0.4777, 0.3969], ["O", 0.4792, 0.0155, 0.0506], ["Ti", 0.467, 0.1007, 0.1796], ["O", 0.5239, 0.7667, 0.9239], ["O", 0.4842, 0.7441, 0.6683], ["Ti", 0.1958, 0.7749, 0.044], ["Ti", 0.7478, 0.968, 0.5438], ["O", 0.2049, 0.0831, 0.8145], ["Ti", 0.9375, 0.2337, 0.9589], ["O", 0.8526, 0.1922, 0.0921], ["O", 0.8391, 0.8307, 0.5126], ["O", 0.2292, 0.5962, 0.6516], ["Ti", 0.3803, 0.2025, 0.5145], ["Ti", 0.2746, 0.5293, 0.7839], ["Ti", 0.2928, 0.2182, 0.7528], ["O", 0.6765, 0.9837, 0.377], ["O", 0.2866, 0.1691, 0.3815], ["O", 0.2826, 0.3761, 0.7608], ["Ti", 0.9078, 0.2071, 0.4626], ["O", 0.4496, 0.9384, 0.8298], ["O", 0.4311, 0.2515, 0.18], ["O", 0.2848, 0.0843, 0.1319], ["Si", 0.143, 0.6395, 0.549], ["O", 0.2174, 0.8616, 0.1841], ["O", 0.0955, 0.0663, 0.2677], ["O", 0.8222, 0.9503, 0.6907], ["Ti", 0.9582, 0.1, 0.1913], ["O", 0.92, 0.5445, 0.9093], ["Ti", 0.6787, 0.1608, 0.3727], ["O", 0.4197, 0.9954, 0.2941], ["O", 0.9072, 0.129, 0.8524], ["Si", 0.035, 0.4803, 0.8523], ["O", 0.6788, 0.01, 0.8937], ["O", 0.1945, 0.9697, 0.4337], ["O", 0.8759, 0.7236, 0.7762], ["Ti", 0.5036, 0.9805, 0.45], ["Ti", 0.5542, 0.9282, 0.9484], ["Ti", 0.9031, 0.4834, 0.6075], ["Si", 0.2514, 0.5123, 0.1727], ["O", 0.6433, 0.123, 0.2054], ["O", 0.8664, 0.1355, 0.3162], ["O", 0.7862, 0.3278, 0.9412], ["Ti", 0.8243, 0.9948, 0.8438], ["O", 0.0326, 0.71, 0.6006], ["Ti", 0.7684, 0.7036, 0.4251], ["Ti", 0.7371, 0.9491, 0.22], ["O", 0.8043, 0.6856, 0.0494], ["O", 0.6539, 0.8722, 0.1117], ["O", 0.6566, 0.5556, 0.8902], ["O", 0.5865, 0.4619, 0.3621], ["O", 0.5318, 0.1532, 0.4332], ["O", 0.6934, 0.3887, 0.1577], ["O", 0.7891, 0.4518, 0.7138], ["O", 0.2744, 0.4038, 0.0864], ["Ti", 0.0428, 0.431, 0.356], ["Ti", 0.2036, 0.1034, 0.994], ["O", 0.5691, 0.6401, 0.1099], ["O", 0.042, 0.8971, 0.7497], ["O", 0.35, 0.5147, 0.2729], ["O", 0.9001, 0.4423, 0.3058], ["O", 0.5635, 0.2428, 0.0035], ["O", 0.2226, 0.1938, 0.5901], ["O", 0.1285, 0.4839, 0.2375], ["Ti", 0.1495, 0.1429, 0.4529], ["Ti", 0.5227, 0.5934, 0.9624], ["O", 0.7377, 0.3018, 0.3852], ["O", 0.0606, 0.2699, 0.3869], ["O", 0.8779, 0.8848, 0.9371], ["O", 0.4319, 0.823, 0.4619], ["O", 0.7399, 0.6078, 0.2861], ["O", 0.4345, 0.5958, 0.5007], ["O", 0.0007, 0.1048, 0.5235], ["Ti", 0.2403, 0.992, 0.2609], ["O", 0.8353, 0.5892, 0.5055], ["O", 0.7675, 0.1274, 0.5181], ["Ti", 0.6941, 0.2586, 0.0723], ["O", 0.0845, 0.5316, 0.4776], ["Ti", 0.9331, 0.811, 0.6646], ["O", 0.6273, 0.7161, 0.4843], ["O", 0.163, 0.9499, 0.9778], ["O", 0.1538, 0.5442, 0.8853], ["O", 0.4218, 0.1991, 0.6792], ["O", 0.3992, 0.6094, 0.8423], ["Ti", 0.1809, 0.9231, 0.8113], ["Ti", 0.2818, 0.8742, 0.5245], ["Ti", 0.4114, 0.7871, 0.8027], ["Ti", 0.7325, 0.4422, 0.2975], ["O", 0.272, 0.8689, 0.6828], ["Si", 0.496, 0.7151, 0.5331], ["O", 0.916, 0.3497, 0.5372], ["O", 0.0214, 0.4863, 0.7133], ["O", 0.4712, 0.4512, 0.9913], ["O", 0.6026, 0.95, 0.5789], ["O", 0.0494, 0.738, 0.0089], ["O", 0.3945, 0.3529, 0.4824], ["Ti", 0.7793, 0.4686, 0.866], ["O", 0.2489, 0.6368, 0.1032], ["Ti", 0.3992, 0.3182, 0.0369], ["O", 0.3846, 0.0214, 0.5348], ["O", 0.7691, 0.8092, 0.2853]]}, "structure_after_r2scan": {"lattice_angstrom": [[11.609, -0.136, -0.305], [-0.136, 11.695, 0.104], [-0.305, 0.104, 11.315]], "sites_fractional": [["O", 0.2174, 0.7361, 0.4721], ["O", 0.0556, 0.156, 0.0388], ["O", 0.2656, 0.7903, 0.8955], ["O", 0.0143, 0.3512, 0.8942], ["O", 0.8797, 0.9717, 0.1729], ["O", 0.3115, 0.2237, 0.9352], ["Ti", 0.7007, 0.7133, 0.156], ["Ti", 0.9093, 0.7335, 0.9427], ["Ti", 0.4436, 0.4758, 0.4015], ["O", 0.4763, 0.0119, 0.0496], ["Ti", 0.467, 0.104, 0.1732], ["O", 0.5243, 0.7684, 0.9214], ["O", 0.4824, 0.7448, 0.6684], ["Ti", 0.2, 0.7782, 0.0478], ["Ti", 0.7522, 0.9614, 0.5423], ["O", 0.2073, 0.085, 0.8085], ["Ti", 0.9291, 0.2329, 0.9542], ["O", 0.8486, 0.1873, 0.0885], ["O", 0.8383, 0.8256, 0.513], ["O", 0.2228, 0.5974, 0.6531], ["Ti", 0.3921, 0.1977, 0.5206], ["Ti", 0.2676, 0.526, 0.7876], ["Ti", 0.2966, 0.2207, 0.7516], ["O", 0.6747, 0.9825, 0.3768], ["O", 0.2946, 0.1674, 0.3797], ["O", 0.2808, 0.3771, 0.7575], ["Ti", 0.9198, 0.2018, 0.4715], ["O", 0.4387, 0.9372, 0.827], ["O", 0.434, 0.2552, 0.1826], ["O", 0.2835, 0.0912, 0.1296], ["Si", 0.14, 0.6432, 0.5426], ["O", 0.2206, 0.8687, 0.1873], ["O", 0.0992, 0.0785, 0.2697], ["O", 0.8311, 0.9433, 0.6916], ["Ti", 0.9555, 0.1036, 0.195], ["O", 0.9164, 0.5449, 0.9172], ["Ti", 0.683, 0.1627, 0.3766], ["O", 0.4213, 0.001, 0.2922], ["O", 0.8935, 0.1328, 0.8432], ["Si", 0.0258, 0.4846, 0.8563], ["O", 0.6741, 0.0039, 0.8853], ["O", 0.2011, 0.9697, 0.4303], ["O", 0.8818, 0.7207, 0.7763], ["Ti", 0.5071, 0.9805, 0.4529], ["Ti", 0.5496, 0.9283, 0.9456], ["Ti", 0.8841, 0.4688, 0.6127], ["Si", 0.2479, 0.5123, 0.1686], ["O", 0.6434, 0.1246, 0.2062], ["O", 0.8684, 0.1473, 0.3173], ["O", 0.7779, 0.328, 0.9437], ["Ti", 0.8195, 0.9929, 0.843], ["O", 0.0333, 0.7132, 0.5903], ["Ti", 0.7642, 0.6983, 0.4273], ["Ti", 0.7327, 0.9498, 0.2222], ["O", 0.8043, 0.6905, 0.0495], ["O", 0.6531, 0.8734, 0.1061], ["O", 0.6562, 0.5624, 0.8885], ["O", 0.5867, 0.473, 0.3569], ["O", 0.54, 0.1488, 0.4406], ["O", 0.6912, 0.3868, 0.1568], ["O", 0.7737, 0.4445, 0.7183], ["O", 0.2777, 0.4124, 0.0784], ["Ti", 0.0459, 0.434, 0.3471], ["Ti", 0.1976, 0.1068, 0.9881], ["O", 0.5692, 0.6398, 0.1107], ["O", 0.0508, 0.8928, 0.7482], ["O", 0.3408, 0.506, 0.2804], ["O", 0.8982, 0.438, 0.3083], ["O", 0.5564, 0.2357, 0.0051], ["O", 0.2341, 0.1949, 0.587], ["O", 0.1206, 0.4803, 0.2176], ["Ti", 0.1563, 0.1475, 0.4443], ["Ti", 0.524, 0.5932, 0.9598], ["O", 0.7288, 0.3059, 0.3914], ["O", 0.0656, 0.2769, 0.3934], ["O", 0.8826, 0.8873, 0.9389], ["O", 0.4337, 0.8231, 0.457], ["O", 0.7475, 0.6089, 0.2839], ["O", 0.4347, 0.5944, 0.502], ["O", 0.0171, 0.0993, 0.5232], ["Ti", 0.2439, 0.9991, 0.262], ["O", 0.828, 0.5783, 0.506], ["O", 0.7794, 0.1201, 0.5194], ["Ti", 0.6901, 0.2561, 0.0736], ["O", 0.0883, 0.5357, 0.4653], ["Ti", 0.9394, 0.807, 0.6629], ["O", 0.6262, 0.7142, 0.4865], ["O", 0.1681, 0.9518, 0.9746], ["O", 0.1505, 0.5403, 0.8888], ["O", 0.4289, 0.202, 0.6908], ["O", 0.3932, 0.6114, 0.8443], ["Ti", 0.1905, 0.9247, 0.8097], ["Ti", 0.2861, 0.8713, 0.5213], ["Ti", 0.4055, 0.7836, 0.7997], ["Ti", 0.7302, 0.4437, 0.2992], ["O", 0.2732, 0.8622, 0.6811], ["Si", 0.4957, 0.7151, 0.5317], ["O", 0.916, 0.3336, 0.557], ["O", 0.0058, 0.4993, 0.714], ["O", 0.4786, 0.449, 0.9877], ["O", 0.61, 0.9451, 0.5831], ["O", 0.0526, 0.7386, 0.0126], ["O", 0.4135, 0.346, 0.4864], ["Ti", 0.7725, 0.4701, 0.8724], ["O", 0.2526, 0.6412, 0.1085], ["Ti", 0.3979, 0.3234, 0.0384], ["O", 0.3932, 0.0184, 0.5395], ["O", 0.762, 0.8095, 0.2892]]}, "run_times": ["r²SCAN and HSE06 on the channel in our DFT code, 2 runs (3 to 12 atoms): 24 to 45 s each on 16 vCPUs (AMD EPYC, Intel Xeon).", "melt and quench of the film with PET-MAD, 16 runs (135 atoms): 866 to 2,298 s each on 4 vCPUs (AMD EPYC, Intel Xeon).", "relaxation of the sheet on the film with PET-MAD and D3, 16 runs (171 atoms): 312 to 675 s each on 4 vCPUs (AMD EPYC, Intel Xeon).", "r²SCAN+rVV10 relaxation of the stack in our DFT code, 16 runs (171 atoms): 94 to 310 s each on 16 vCPUs (AMD EPYC, Intel Xeon).", "melt, quench and vibrations of the glass with PET-MAD, on its energy's gradient, 6 runs (108 atoms): 4,303 to 5,772 s each on 4 vCPUs (AMD EPYC).", "r²SCAN relaxation of the glass in our DFT code, 6 runs (108 atoms): 199 to 371 s each on 16 vCPUs (AMD EPYC, Intel Xeon).", "levels of the glass in our DFT code, once with HSE06 and twice with dielectric-dependent PBE0, 6 runs (108 atoms): 349 to 1,099 s each on 16 vCPUs (AMD EPYC, Intel Xeon)."]}